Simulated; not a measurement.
{"formula": "C32H28N4NiO8", "space_group": "P-1", "property": "electric field gradients and quadrupole couplings", "method": {"name": "r²SCAN+rVV10", "program": "our DFT code", "known_error": "In our tests on 74 crystals, none a known magnet or with a U, 83 quadrupole couplings lay typically 10% from the measured ones, but small ones can be far off, and in four salts with nearly degenerate d orbitals Fe's Mössbauer splittings were mostly 1.6 to 3 times too large."}, "notes": ["The gradients are for atoms at rest. Vzz is the tensor's principal value of largest size. A coupling is the size of eQVzz/h, for the isotope's tabulated quadrupole moment Q (Stone, IAEA, INDC(NDS)-0833, 2021). A site's number counts its element's sites in the structure's order.", "The gradient at Ni is less sure than the known error says. In our repeats of gradients over 0.3 × 10²¹ V/m² that passed our other checks, our DFT code's and VASP's sizes differed by over a quarter at 17 of 48 sites of Ni and 12 of 44 of Ir, against 4% of all others.", "The gradients are those of the magnetic state, whose order, uneven filling of the orbitals or slight distortion can give a site a gradient or an asymmetry that the structure's symmetry forbids. Where it makes a site's atoms differ, the largest is given. An NQR line leaves out the hyperfine field of that order, which would split it.", "Our tests had no ²H, and no ¹⁴N in a molecule. Where water or a CH₃, NH₃ or NH₄ group turns, a measured coupling is an average, and can be far smaller.", "The remaining notes are on the crystal's structure and ground state.", "Without a U, the gap in r²SCAN+rVV10 of a compound with moments on an open d shell can be several times too narrow.", "r²SCAN+rVV10 can choose the wrong magnetic order, or give one to a crystal that really has none."], "caution": "Some of these results are doubtful; see the notes after them.", "values": {"sites": {"N1": {"Vzz_1e21_V_per_m2": -7.26, "asymmetry": 0.4, "Vzz_axis": "at 89° to the line to its nearest atom, an H", "isotope": "14N", "quadrupole_coupling_size_MHz": 3.59, "highest_NQR_line_MHz": 3.05}, "N2": {"Vzz_1e21_V_per_m2": -6.98, "asymmetry": 0.2, "Vzz_axis": "at 59° to its shortest bond (to C)", "isotope": "14N", "quadrupole_coupling_size_MHz": 3.45, "highest_NQR_line_MHz": 2.76}, "H1": {"Vzz_1e21_V_per_m2": 2.67, "asymmetry": 0.06, "isotope": "2H", "quadrupole_coupling_size_MHz": 0.185, "highest_NQR_line_MHz": 0.141}, "H2": {"Vzz_1e21_V_per_m2": 2.91, "asymmetry": 0.21, "isotope": "2H", "quadrupole_coupling_size_MHz": 0.201, "highest_NQR_line_MHz": 0.161}, "H3": {"Vzz_1e21_V_per_m2": 2.8, "asymmetry": 0.08, "isotope": "2H", "quadrupole_coupling_size_MHz": 0.194, "highest_NQR_line_MHz": 0.149}, "H4": {"Vzz_1e21_V_per_m2": 2.86, "asymmetry": 0.07, "isotope": "2H", "quadrupole_coupling_size_MHz": 0.198, "highest_NQR_line_MHz": 0.152}, "H5": {"Vzz_1e21_V_per_m2": 2.69, "asymmetry": 0.07, "isotope": "2H", "quadrupole_coupling_size_MHz": 0.186, "highest_NQR_line_MHz": 0.143}, "H6": {"Vzz_1e21_V_per_m2": 3.25, "asymmetry": 0.12, "isotope": "2H", "quadrupole_coupling_size_MHz": 0.225, "highest_NQR_line_MHz": 0.175}, "H7": {"Vzz_1e21_V_per_m2": 2.85, "asymmetry": 0.04, "isotope": "2H", "quadrupole_coupling_size_MHz": 0.197, "highest_NQR_line_MHz": 0.15}, "H8": {"Vzz_1e21_V_per_m2": 3.03, "asymmetry": 0.12, "isotope": "2H", "quadrupole_coupling_size_MHz": 0.209, "highest_NQR_line_MHz": 0.163}, "H9": {"Vzz_1e21_V_per_m2": 2.86, "asymmetry": 0.06, "isotope": "2H", "quadrupole_coupling_size_MHz": 0.198, "highest_NQR_line_MHz": 0.151}, "H10": {"Vzz_1e21_V_per_m2": 2.88, "asymmetry": 0.06, "isotope": "2H", "quadrupole_coupling_size_MHz": 0.199, "highest_NQR_line_MHz": 0.152}, "H11": {"Vzz_1e21_V_per_m2": 2.81, "asymmetry": 0.07, "isotope": "2H", "quadrupole_coupling_size_MHz": 0.194, "highest_NQR_line_MHz": 0.149}, "H12": {"Vzz_1e21_V_per_m2": 2.88, "asymmetry": 0.05, "isotope": "2H", "quadrupole_coupling_size_MHz": 0.199, "highest_NQR_line_MHz": 0.152}, "H13": {"Vzz_1e21_V_per_m2": 2.85, "asymmetry": 0.06, "isotope": "2H", "quadrupole_coupling_size_MHz": 0.197, "highest_NQR_line_MHz": 0.15}, "H14": {"Vzz_1e21_V_per_m2": 2.81, "asymmetry": 0.06, "isotope": "2H", "quadrupole_coupling_size_MHz": 0.194, "highest_NQR_line_MHz": 0.148}, "Ni": {"Vzz_1e21_V_per_m2": -3.66, "asymmetry": 0.53, "isotope": "61Ni", "quadrupole_coupling_size_MHz": 14.3, "highest_NQR_line_MHz": 7.49}, "C1": {"Vzz_1e21_V_per_m2": 2.72, "asymmetry": 0.54}, "C2": {"Vzz_1e21_V_per_m2": 2.73, "asymmetry": 0.77}, "C3": {"Vzz_1e21_V_per_m2": 2.67, "asymmetry": 0.39}, "C4": {"Vzz_1e21_V_per_m2": 3.43, "asymmetry": 0.4}, "C5": {"Vzz_1e21_V_per_m2": 3.64, "asymmetry": 0.35}, "C6": {"Vzz_1e21_V_per_m2": 2.91, "asymmetry": 0.28}, "C7": {"Vzz_1e21_V_per_m2": 2.29, "asymmetry": 0.57}, "C8": {"Vzz_1e21_V_per_m2": 3.58, "asymmetry": 0.1}, "C9": {"Vzz_1e21_V_per_m2": 3.0, "asymmetry": 0.88}, "C10": {"Vzz_1e21_V_per_m2": 2.97, "asymmetry": 0.23}, "C11": {"Vzz_1e21_V_per_m2": 3.07, "asymmetry": 0.1}, "C12": {"Vzz_1e21_V_per_m2": 2.72, "asymmetry": 0.34}, "C13": {"Vzz_1e21_V_per_m2": 3.17, "asymmetry": 0.09}, "C14": {"Vzz_1e21_V_per_m2": 3.15, "asymmetry": 0.08}, "C15": {"Vzz_1e21_V_per_m2": 2.98, "asymmetry": 0.08}, "C16": {"Vzz_1e21_V_per_m2": 3.18, "asymmetry": 0.08}, "O1": {"Vzz_1e21_V_per_m2": -12.1, "asymmetry": 0.61, "isotope": "17O", "quadrupole_coupling_size_MHz": 7.48, "highest_NQR_line_MHz": 2.11}, "O2": {"Vzz_1e21_V_per_m2": -11.6, "asymmetry": 0.87, "isotope": "17O", "quadrupole_coupling_size_MHz": 7.18, "highest_NQR_line_MHz": 1.94}, "O3": {"Vzz_1e21_V_per_m2": -13.9, "asymmetry": 0.43, "isotope": "17O", "quadrupole_coupling_size_MHz": 8.58, "highest_NQR_line_MHz": 2.49}, "O4": {"Vzz_1e21_V_per_m2": -11.8, "asymmetry": 0.73, "isotope": "17O", "quadrupole_coupling_size_MHz": 7.32, "highest_NQR_line_MHz": 2.02}}}, "structure": {"cell": {"a": 7.457, "b": 10.567, "c": 10.661, "alpha": 61.64, "beta": 88.8, "gamma": 74.69}, "sites": [["N", "2i", 0.0626, 0.697, 0.6409], ["N", "2i", 0.1126, 0.1697, 0.8667], ["H", "2i", 0.0817, 0.3781, 0.4606], ["H", "2i", 0.0641, 0.7163, 0.7264], ["H", "2i", 0.139, 0.664, 0.2084], ["H", "2i", 0.0755, 0.9441, 0.6506], ["H", "2i", 0.1561, 0.3977, 0.2953], ["H", "2i", 0.1711, 0.8852, 0.2617], ["H", "2i", 0.1807, 0.4695, 0.0111], ["H", "2i", 0.1244, 0.0632, 0.1654], ["H", "2i", 0.2525, 0.1105, 0.6471], ["H", "2i", 0.3545, 0.4822, 0.6834], ["H", "2i", 0.3742, 0.0175, 0.9306], ["H", "2i", 0.4587, 0.2504, 0.0729], ["H", "2i", 0.4713, 0.7922, 0.4185], ["H", "2i", 0.4574, 0.7882, 0.1839], ["Ni", "1a", 0, 0, 0], ["C", "2i", 0.0332, 0.4086, 0.351], ["C", "2i", 0.0118, 0.3138, 0.7936], ["C", "2i", 0.0913, 0.431, 0.7252], ["C", "2i", 0.1588, 0.7574, 0.5307], ["C", "2i", 0.1773, 0.7543, 0.9336], ["C", "2i", 0.2036, 0.9464, 0.6012], ["C", "2i", 0.2649, 0.8562, 0.5355], ["C", "2i", 0.2856, 0.3947, 0.7325], ["C", "2i", 0.2995, 0.1359, 0.8717], ["C", "2i", 0.3023, 0.0396, 0.5989], ["C", "2i", 0.3207, 0.4825, 0.0063], ["C", "2i", 0.3442, 0.6233, 0.9654], ["C", "2i", 0.3911, 0.245, 0.806], ["C", "2i", 0.4258, 0.8608, 0.4696], ["C", "2i", 0.4684, 0.0459, 0.5329], ["C", "2i", 0.4757, 0.3599, 0.0409], ["O", "2i", 0.0247, 0.7616, 0.8775], ["O", "2i", 0.1804, 0.9664, 0.1668], ["O", "2i", 0.1626, 0.731, 0.4285], ["O", "2i", 0.2023, 0.8481, 0.9681]], "relaxed_in": "r²SCAN+rVV10", "starting_structure": "a measured one from the Crystallography Open Database"}, "ground_state": {"method": "r²SCAN+rVV10", "program": "our DFT code", "energy_above_hull_meV_per_atom": 162, "magnetic_order": "ferromagnetic", "kind_of_order_is_decided_in_this_method": false}, "notes_on_the_results": {"notes": ["By Löwdin's projections, N1's p orbital along the axis of Vzz holds 1.59 electrons, and the two across it 1.24 each on average; N2's p orbital along the axis of Vzz holds 1.56 electrons, and the two across it 1.19 each on average. These counts move charge from anions to cations, so they compare only between sites with like neighbours, and to about 0.03 electron. In our tests such counts followed large changes of a gradient, but not always those of about 10%.", "Where the asymmetry is near 1, Vzz's sign and axis say little.", "The remaining notes are on the crystal's structure and ground state.", "Its volume ends 6% smaller than in the measured structure from which it began. The calculation leaves out thermal and zero-point expansion.", "The magnetic order is undecided, since the lowest states are too close to rank with confidence. The spins lie 7.5 Å or more apart and hardly couple, so they would be paramagnetic at all but the lowest temperatures."]}, "run_times": {"this_property": ["Our DFT code, r²SCAN+rVV10 single point with electric field gradients (73 atoms, 64 k-points, spin-polarised): 1.9 min on 16 vCPUs (AMD EPYC).", "Our DFT code, r²SCAN+rVV10 single point (73 atoms, 64 k-points, spin-polarised): 2.5 min on 16 vCPUs (AMD EPYC).", "Together these used 69 vCPU-minutes."]}}